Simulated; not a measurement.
{"material": "amorphous La₀.₆Al₀.₄O₁.₅ on GaAs", "family": "amorphous insulators on silicon, germanium and other cubic channels", "design": {"channel": "GaAs", "host": "La", "guest": "Al", "share": 0.4, "nitrogen": 0}, "what": "one periodic stack of amorphous La₀.₆Al₀.₄O₁.₅ and GaAs(001), with two interfaces", "formula": "Al20Ga48La30As40O87", "method": "A stack is periodic, with two abrupt interfaces on GaAs(001), and has no native oxide, interlayer, hydrogen or fixed charge. Both of the channel's faces end in Ga. The insulator has just enough extra anions to take the electrons of the faces' cut bonds. The insulator was melted and quenched between the faces by the learned potential PET-MAD, with every mass set to 25 u, under restraints that keep the channel whole, its back bonds free of anions, the anions apart and the film unpolarised. Then r²SCAN relaxed it for up to about eight steps at one k-point, with the channel's inner planes held, and lined up the two sides by the potentials at their atoms. The insulator's edges are medians over 6 cells of the glass alone, which PET-MAD quenched and r²SCAN relaxed. They are from PBE0 with 1/ε∞ of exact exchange, in one snapshot of PET-MAD's zero-point and 300 K vibrations. The channel's edges are HSE06's at r²SCAN's lattice, with the valence edge raised as spin–orbit coupling raises r²SCAN's. The code is our DFT code, but for the channel's lattice and spin–orbit shift and the glass's ε∞, which are VASP's.", "check_against_measurements": {"summary": "This method failed its check, against internal photoemission from one group on 12 channels and photoemission from seven groups on silicon. Between channels, a change in the insulator's conduction edge over the channel's valence edge was 0.68 eV off (root mean square), where 0.5 was allowed and predicting no change gives 0.70. A change of insulator was 0.69 eV off for electrons, against 0.64, and 0.87 for holes, against 0.92. Without silica, both were about twice as far off as predicting no change. Against internal photoemission, the conduction edges of insulators other than silica lay 0.5 eV too low on silicon, on average, and 0.5 eV too high on germanium. Barriers for holes were 0.7 eV too high on average, and Al₂O₃'s and HfO₂'s on silicon 0.9 to 2.3 eV too high. Nine of the alloy channels weren't compared, SiGe among them. The channel's gap, which the barrier for electrons subtracts, is unchecked, as are the density, the permittivity and the bonds.", "properties": {}}, "caveats": ["The potential feels no long-range field, and it sets where the ions near the interface end up, and so the interface's dipole. Melting eight pairs again in r²SCAN moved their mean barriers by up to 0.7 eV, and the standard errors leave that out.", "A stack has a gap if r²SCAN gives it over 0.3 eV at its one k-point. The others are averaged in, and the mean is unsound if they are the majority.", "By our own rule, a cell is partly crystallised if its cations' strongest Bragg peak is over half a perfect crystal's. Glassy ones have 0.15 to 0.4 of it, and some lie between.", "The hybrid's gaps of these glasses can miss those of real films by about 2 eV either way. Silica's is 9.9 eV against a measured 8.9 (Afanas'ev and Stesmans, 2000)."], "against_photoemission": "This very pair wasn't compared. In the check's AlLaO₃ on GaAs, the insulator's conduction edge over the channel's valence edge is 0.48 eV above one group's measured value, and the barrier for holes is 0.13 eV below what follows from that group's gap of the insulator. This design may miss by another amount.", "this_stack": {"electron_barrier_ev": 1.989, "hole_barrier_ev": 2.747, "r2scan_gap_at_one_k_point_ev": 1.819}, "mean_of_all_stacks": {"electron_barrier_ev": 2.016, "hole_barrier_ev": 2.72, "percent_with_a_gap": 100.0}, "partly_crystallised": false, "strongest_bragg_peak_of_the_cations": 0.215, "mean_atom_of_the_channel_faces": {"bonds_to_insulator_anions": 2.062, "bonds_to_insulator_cations": 0.062, "bonds_along_the_face": 0.0, "share_with_under_four_bonds": 0.0}, "largest_force_left_ev_angstrom": 0.067, "quench_ps": 13.8, "structure_from_learned_potential": {"lattice_angstrom": [[11.336, 0.0, 0.0], [0.0, 11.336, 0.0], [0.0, 0.0, 32.343]], "sites_fractional": [["Ga", 0.9862, 0.9975, 0.4347], ["Ga", 0.292, 0.2606, 0.4501], ["Ga", 0.0061, 0.4796, 0.4347], ["Ga", 0.2717, 0.7904, 0.4378], ["Ga", 0.4781, 0.9958, 0.4371], ["Ga", 0.7812, 0.271, 0.4362], ["Ga", 0.4664, 0.4951, 0.4578], ["Ga", 0.7677, 0.7899, 0.428], ["As", 0.1481, 0.3677, 0.3975], ["As", 0.373, 0.1335, 0.3949], ["As", 0.1278, 0.8847, 0.3933], ["As", 0.383, 0.6306, 0.4004], ["As", 0.6223, 0.3845, 0.4009], ["As", 0.8823, 0.1342, 0.391], ["As", 0.6215, 0.8941, 0.39], ["As", 0.8809, 0.6271, 0.3948], ["Ga", 0.0117, 0.2566, 0.35], ["Ga", 0.2516, 0.0064, 0.3496], ["Ga", 0.0054, 0.753, 0.3503], ["Ga", 0.258, 0.5068, 0.3526], ["Ga", 0.5094, 0.2575, 0.3527], ["Ga", 0.7549, 0.01, 0.348], ["Ga", 0.5015, 0.7495, 0.351], ["Ga", 0.7464, 0.4975, 0.3522], ["As", 0.125, 0.125, 0.3067], ["As", 0.375, 0.375, 0.3067], ["As", 0.125, 0.625, 0.3067], ["As", 0.375, 0.875, 0.3067], ["As", 0.625, 0.125, 0.3067], ["As", 0.875, 0.375, 0.3067], ["As", 0.625, 0.625, 0.3067], ["As", 0.875, 0.875, 0.3067], ["Ga", 0.0, 0.0, 0.2629], ["Ga", 0.25, 0.25, 0.2629], ["Ga", 0.0, 0.5, 0.2629], ["Ga", 0.25, 0.75, 0.2629], ["Ga", 0.5, 0.0, 0.2629], ["Ga", 0.75, 0.25, 0.2629], ["Ga", 0.5, 0.5, 0.2629], ["Ga", 0.75, 0.75, 0.2629], ["As", 0.125, 0.375, 0.2191], ["As", 0.375, 0.125, 0.2191], ["As", 0.125, 0.875, 0.2191], ["As", 0.375, 0.625, 0.2191], ["As", 0.625, 0.375, 0.2191], ["As", 0.875, 0.125, 0.2191], ["As", 0.625, 0.875, 0.2191], ["As", 0.875, 0.625, 0.2191], ["Ga", 0.0, 0.25, 0.1753], ["Ga", 0.25, 0.0, 0.1753], ["Ga", 0.0, 0.75, 0.1753], ["Ga", 0.25, 0.5, 0.1753], ["Ga", 0.5, 0.25, 0.1753], ["Ga", 0.75, 0.0, 0.1753], ["Ga", 0.5, 0.75, 0.1753], ["Ga", 0.75, 0.5, 0.1753], ["As", 0.125, 0.125, 0.1314], ["As", 0.375, 0.375, 0.1314], ["As", 0.125, 0.625, 0.1314], ["As", 0.375, 0.875, 0.1314], ["As", 0.625, 0.125, 0.1314], ["As", 0.875, 0.375, 0.1314], ["As", 0.625, 0.625, 0.1314], ["As", 0.875, 0.875, 0.1314], ["Ga", 0.0052, 0.998, 0.0874], ["Ga", 0.2544, 0.2498, 0.0881], ["Ga", 0.0, 0.5014, 0.0858], ["Ga", 0.2518, 0.7456, 0.0857], ["Ga", 0.5001, 0.998, 0.0883], ["Ga", 0.7578, 0.2483, 0.0879], ["Ga", 0.4972, 0.4974, 0.0864], ["Ga", 0.7507, 0.7499, 0.0873], ["As", 0.1225, 0.3632, 0.0441], ["As", 0.3898, 0.1335, 0.0433], ["As", 0.1352, 0.8819, 0.0391], ["As", 0.3599, 0.6088, 0.0407], ["As", 0.6395, 0.3794, 0.0452], ["As", 0.8858, 0.1237, 0.0435], ["As", 0.6114, 0.8626, 0.0446], ["As", 0.8848, 0.6421, 0.0394], ["Ga", 0.037, 0.2192, 0.9961], ["Ga", 0.2592, 0.0224, 0.9991], ["Ga", 0.9795, 0.8009, 0.994], ["Ga", 0.2215, 0.4832, 0.9937], ["Ga", 0.5455, 0.231, 0.0013], ["Ga", 0.7401, 0.9973, 0.0103], ["Ga", 0.5029, 0.7171, 0.9998], ["Ga", 0.7415, 0.528, 0.0012], ["La", 0.0075, 0.5483, 0.5798], ["O", 0.0885, 0.5249, 0.9609], ["O", 0.8296, 0.1721, 0.7431], ["La", 0.7568, 0.2431, 0.9361], ["O", 0.6778, 0.766, 0.4749], ["O", 0.5355, 0.3682, 0.5754], ["O", 0.6498, 0.007, 0.7573], ["Al", 0.8198, 0.755, 0.5726], ["O", 0.3936, 0.5372, 0.8701], ["La", 0.4621, 0.0514, 0.7229], ["O", 0.0137, 0.8276, 0.9351], ["La", 0.9676, 0.7275, 0.8499], ["Al", 0.19, 0.6091, 0.5005], ["O", 0.5932, 0.5397, 0.8018], ["O", 0.241, 0.993, 0.7075], ["O", 0.695, 0.0818, 0.5684], ["Al", 0.4004, 0.7293, 0.7129], ["O", 0.2309, 0.2075, 0.4991], ["O", 0.8086, 0.8533, 0.8851], ["La", 0.1911, 0.8951, 0.7723], ["O", 0.3391, 0.5609, 0.4925], ["La", 0.5812, 0.2768, 0.6419], ["La", 0.3405, 0.4535, 0.5573], ["O", 0.036, 0.0462, 0.4858], ["O", 0.6625, 0.1201, 0.9838], ["O", 0.0837, 0.3513, 0.5709], ["La", 0.6119, 0.3848, 0.7526], ["O", 0.5049, 0.6144, 0.7281], ["Al", 0.946, 0.4418, 0.8377], ["La", 0.3105, 0.2209, 0.8126], ["O", 0.6063, 0.8815, 0.9287], ["O", 0.9268, 0.7034, 0.5365], ["O", 0.6482, 0.394, 0.8735], ["O", 0.4212, 0.3412, 0.4736], ["O", 0.8962, 0.0395, 0.6374], ["O", 0.4569, 0.6016, 0.5709], ["Al", 0.3197, 0.3637, 0.7247], ["La", 0.3933, 0.5927, 0.8026], ["Al", 0.6577, 0.8021, 0.8867], ["La", 0.1468, 0.6036, 0.6893], ["Al", 0.5966, 0.2532, 0.8543], ["O", 0.8239, 0.0515, 0.8208], ["O", 0.0643, 0.9054, 0.8343], ["O", 0.8712, 0.8939, 0.4558], ["O", 0.6128, 0.6078, 0.98], ["Al", 0.1813, 0.1305, 0.722], ["O", 0.4137, 0.4014, 0.6832], ["Al", 0.7488, 0.012, 0.8659], ["La", 0.7164, 0.9751, 0.501], ["O", 0.1596, 0.6996, 0.8643], ["Al", 0.4543, 0.8838, 0.9311], ["O", 0.3121, 0.427, 0.9498], ["O", 0.4884, 0.8533, 0.7145], ["O", 0.8885, 0.3825, 0.4583], ["O", 0.7569, 0.1852, 0.4847], ["O", 0.8115, 0.4595, 0.9554], ["La", 0.5835, 0.258, 0.517], ["La", 0.7931, 0.5761, 0.493], ["Al", 0.8867, 0.9176, 0.9276], ["O", 0.207, 0.0793, 0.8746], ["O", 0.6106, 0.5071, 0.658], ["O", 0.589, 0.2159, 0.7091], ["O", 0.8531, 0.9071, 0.5645], ["La", 0.9828, 0.2648, 0.6282], ["O", 0.5054, 0.915, 0.5575], ["La", 0.3293, 0.0367, 0.5321], ["O", 0.4574, 0.1442, 0.5711], ["La", 0.0488, 0.8773, 0.527], ["O", 0.7864, 0.321, 0.6469], ["O", 0.1744, 0.9634, 0.5728], ["O", 0.7869, 0.8418, 0.7101], ["La", 0.6411, 0.7941, 0.7632], ["O", 0.9499, 0.2982, 0.8199], ["Al", 0.8406, 0.0493, 0.5867], ["O", 0.3889, 0.0154, 0.7974], ["O", 0.1769, 0.4201, 0.725], ["La", 0.4979, 0.7333, 0.5201], ["La", 0.511, 0.5024, 0.926], ["Al", 0.8923, 0.5753, 0.7723], ["O", 0.5389, 0.2984, 0.9494], ["O", 0.5901, 0.5185, 0.4954], ["O", 0.1918, 0.5931, 0.5545], ["O", 0.6828, 0.7165, 0.5525], ["O", 0.3621, 0.6474, 0.6677], ["O", 0.4654, 0.7838, 0.8016], ["La", 0.018, 0.2517, 0.5124], ["La", 0.3132, 0.2108, 0.9198], ["O", 0.1597, 0.1322, 0.9732], ["La", 0.0201, 0.1174, 0.8457], ["O", 0.2711, 0.7199, 0.743], ["O", 0.9521, 0.6347, 0.7209], ["O", 0.821, 0.4697, 0.5491], ["O", 0.089, 0.7444, 0.6404], ["Al", 0.9148, 0.7849, 0.732], ["O", 0.9806, 0.4776, 0.8885], ["O", 0.6478, 0.6508, 0.8793], ["O", 0.0218, 0.5285, 0.7996], ["O", 0.6732, 0.1428, 0.881], ["O", 0.005, 0.471, 0.65], ["O", 0.6257, 0.9105, 0.8449], ["O", 0.3799, 0.8887, 0.4656], ["O", 0.8623, 0.7323, 0.7824], ["O", 0.0676, 0.5257, 0.4847], ["O", 0.6404, 0.2332, 0.8019], ["Al", 0.5561, 0.0319, 0.5894], ["O", 0.9337, 0.1544, 0.5654], ["O", 0.3985, 0.392, 0.7716], ["O", 0.0385, 0.871, 0.725], ["O", 0.8213, 0.5335, 0.8271], ["O", 0.5333, 0.069, 0.4847], ["O", 0.8751, 0.0573, 0.905], ["O", 0.417, 0.7459, 0.9524], ["O", 0.8301, 0.6589, 0.6152], ["Al", 0.9633, 0.4462, 0.9424], ["La", 0.6483, 0.5371, 0.5857], ["La", 0.7577, 0.0433, 0.6911], ["Al", 0.4736, 0.5437, 0.6793], ["Al", 0.677, 0.5298, 0.8465], ["La", 0.2004, 0.8861, 0.896], ["O", 0.8452, 0.9029, 0.9793], ["O", 0.5811, 0.0536, 0.6431], ["Al", 0.7363, 0.1186, 0.7828], ["La", 0.2004, 0.5097, 0.8919], ["O", 0.3477, 0.988, 0.9511], ["O", 0.4471, 0.2307, 0.8634], ["La", 0.0963, 0.9276, 0.6511], ["O", 0.2102, 0.3168, 0.8664], ["O", 0.402, 0.8891, 0.8788], ["O", 0.8195, 0.4578, 0.7447], ["O", 0.9721, 0.2905, 0.9499], ["O", 0.1832, 0.757, 0.4852], ["Al", 0.4677, 0.9151, 0.8306], ["O", 0.072, 0.1847, 0.6896], ["La", 0.9863, 0.3085, 0.7477], ["O", 0.1272, 0.1296, 0.7746], ["O", 0.3136, 0.2091, 0.7282], ["La", 0.822, 0.5303, 0.6727]]}, "structure_after_r2scan": {"lattice_angstrom": [[11.336, 0.0, 0.0], [0.0, 11.336, 0.0], [0.0, 0.0, 32.343]], "sites_fractional": [["Ga", 0.9825, 0.9936, 0.4354], ["Ga", 0.2815, 0.2561, 0.4499], ["Ga", 0.9955, 0.472, 0.4339], ["Ga", 0.2619, 0.7832, 0.4371], ["Ga", 0.4699, 0.986, 0.4374], ["Ga", 0.7721, 0.2635, 0.436], ["Ga", 0.4574, 0.4881, 0.4568], ["Ga", 0.7635, 0.7839, 0.4286], ["As", 0.1429, 0.3653, 0.3969], ["As", 0.3686, 0.1281, 0.3954], ["As", 0.1224, 0.8824, 0.3927], ["As", 0.3783, 0.6278, 0.4001], ["As", 0.6176, 0.381, 0.4003], ["As", 0.8795, 0.131, 0.3912], ["As", 0.6187, 0.8905, 0.3903], ["As", 0.8766, 0.6238, 0.3948], ["Ga", 0.009, 0.2538, 0.35], ["Ga", 0.2491, 0.0037, 0.3497], ["Ga", 0.0019, 0.7497, 0.3504], ["Ga", 0.2552, 0.5046, 0.3525], ["Ga", 0.5054, 0.2534, 0.3529], ["Ga", 0.7524, 0.0072, 0.3484], ["Ga", 0.4987, 0.7469, 0.3512], ["Ga", 0.7437, 0.4952, 0.3524], ["As", 0.125, 0.125, 0.3067], ["As", 0.375, 0.375, 0.3067], ["As", 0.125, 0.625, 0.3067], ["As", 0.375, 0.875, 0.3067], ["As", 0.625, 0.125, 0.3067], ["As", 0.875, 0.375, 0.3067], ["As", 0.625, 0.625, 0.3067], ["As", 0.875, 0.875, 0.3067], ["Ga", 0.0, 0.0, 0.2629], ["Ga", 0.25, 0.25, 0.2629], ["Ga", 0.0, 0.5, 0.2629], ["Ga", 0.25, 0.75, 0.2629], ["Ga", 0.5, 0.0, 0.2629], ["Ga", 0.75, 0.25, 0.2629], ["Ga", 0.5, 0.5, 0.2629], ["Ga", 0.75, 0.75, 0.2629], ["As", 0.125, 0.375, 0.2191], ["As", 0.375, 0.125, 0.2191], ["As", 0.125, 0.875, 0.2191], ["As", 0.375, 0.625, 0.2191], ["As", 0.625, 0.375, 0.2191], ["As", 0.875, 0.125, 0.2191], ["As", 0.625, 0.875, 0.2191], ["As", 0.875, 0.625, 0.2191], ["Ga", 0.0, 0.25, 0.1753], ["Ga", 0.25, 0.0, 0.1753], ["Ga", 0.0, 0.75, 0.1753], ["Ga", 0.25, 0.5, 0.1753], ["Ga", 0.5, 0.25, 0.1753], ["Ga", 0.75, 0.0, 0.1753], ["Ga", 0.5, 0.75, 0.1753], ["Ga", 0.75, 0.5, 0.1753], ["As", 0.125, 0.125, 0.1314], ["As", 0.375, 0.375, 0.1314], ["As", 0.125, 0.625, 0.1314], ["As", 0.375, 0.875, 0.1314], ["As", 0.625, 0.125, 0.1314], ["As", 0.875, 0.375, 0.1314], ["As", 0.625, 0.625, 0.1314], ["As", 0.875, 0.875, 0.1314], ["Ga", 0.0043, 0.9974, 0.0876], ["Ga", 0.253, 0.2494, 0.0879], ["Ga", 0.9973, 0.5027, 0.0858], ["Ga", 0.2493, 0.7461, 0.0856], ["Ga", 0.498, 0.9983, 0.0882], ["Ga", 0.7548, 0.2499, 0.0881], ["Ga", 0.495, 0.4983, 0.0868], ["Ga", 0.748, 0.7509, 0.0869], ["As", 0.1128, 0.3578, 0.0453], ["As", 0.382, 0.1285, 0.0432], ["As", 0.1265, 0.8773, 0.039], ["As", 0.3519, 0.6037, 0.0418], ["As", 0.6315, 0.3764, 0.0456], ["As", 0.8793, 0.1206, 0.0451], ["As", 0.604, 0.8597, 0.0445], ["As", 0.8777, 0.6386, 0.0391], ["Ga", 0.0231, 0.2146, 0.9966], ["Ga", 0.2469, 0.0178, 0.9993], ["Ga", 0.9669, 0.7981, 0.9939], ["Ga", 0.2071, 0.4775, 0.9947], ["Ga", 0.535, 0.2274, 0.0018], ["Ga", 0.7321, 0.9973, 0.0116], ["Ga", 0.4932, 0.7125, 0.0003], ["Ga", 0.731, 0.5239, 0.0013], ["La", 0.9969, 0.5438, 0.5827], ["O", 0.0721, 0.5173, 0.9622], ["O", 0.8037, 0.1581, 0.7442], ["La", 0.7399, 0.2389, 0.9338], ["O", 0.6728, 0.7596, 0.4751], ["O", 0.5161, 0.3548, 0.574], ["O", 0.6209, 0.9945, 0.7565], ["Al", 0.8019, 0.7442, 0.573], ["O", 0.3755, 0.5317, 0.8727], ["La", 0.436, 0.0364, 0.7195], ["O", 0.9958, 0.8203, 0.9351], ["La", 0.9451, 0.7125, 0.8496], ["Al", 0.1771, 0.6002, 0.499], ["O", 0.5704, 0.5204, 0.8029], ["O", 0.2124, 0.9785, 0.7052], ["O", 0.6737, 0.0658, 0.5691], ["Al", 0.3772, 0.7095, 0.7141], ["O", 0.222, 0.2092, 0.4999], ["O", 0.7866, 0.8385, 0.886], ["La", 0.1711, 0.8779, 0.7715], ["O", 0.3244, 0.5513, 0.49], ["La", 0.5573, 0.2621, 0.6412], ["La", 0.3224, 0.4388, 0.5542], ["O", 0.0357, 0.0388, 0.4865], ["O", 0.6557, 0.1204, 0.9849], ["O", 0.0706, 0.3425, 0.5718], ["La", 0.5843, 0.3706, 0.7517], ["O", 0.4835, 0.5957, 0.7282], ["Al", 0.9283, 0.4307, 0.8379], ["La", 0.2842, 0.2022, 0.8133], ["O", 0.5847, 0.8693, 0.929], ["O", 0.9108, 0.6922, 0.5375], ["O", 0.6275, 0.3792, 0.8748], ["O", 0.4139, 0.3337, 0.472], ["O", 0.8764, 0.0263, 0.6368], ["O", 0.4391, 0.5896, 0.5697], ["Al", 0.294, 0.3471, 0.7256], ["La", 0.3734, 0.5758, 0.8039], ["Al", 0.6356, 0.7879, 0.8872], ["La", 0.1197, 0.5911, 0.6934], ["Al", 0.5724, 0.2404, 0.8546], ["O", 0.7927, 0.0363, 0.8203], ["O", 0.0402, 0.8902, 0.8325], ["O", 0.8683, 0.8882, 0.4563], ["O", 0.6025, 0.6042, 0.9807], ["Al", 0.1532, 0.1148, 0.7212], ["O", 0.3908, 0.3831, 0.6847], ["Al", 0.7225, 0.9994, 0.8666], ["La", 0.7065, 0.9655, 0.5003], ["O", 0.1386, 0.6906, 0.8639], ["Al", 0.4322, 0.8708, 0.9313], ["O", 0.2967, 0.421, 0.9513], ["O", 0.4609, 0.8362, 0.7147], ["O", 0.8799, 0.3737, 0.458], ["O", 0.7438, 0.1756, 0.4837], ["O", 0.7969, 0.4553, 0.9551], ["La", 0.5682, 0.2446, 0.5163], ["La", 0.7817, 0.5645, 0.4937], ["Al", 0.8654, 0.9068, 0.9275], ["O", 0.1794, 0.0732, 0.8728], ["O", 0.5842, 0.4898, 0.6571], ["O", 0.564, 0.2003, 0.7087], ["O", 0.8376, 0.8958, 0.5639], ["La", 0.9603, 0.2529, 0.6277], ["O", 0.4768, 0.9011, 0.5588], ["La", 0.3089, 0.0258, 0.5325], ["O", 0.4363, 0.1309, 0.5717], ["La", 0.0324, 0.8633, 0.5252], ["O", 0.7627, 0.3033, 0.6474], ["O", 0.1528, 0.9472, 0.574], ["O", 0.7658, 0.8327, 0.7104], ["La", 0.6175, 0.7854, 0.7628], ["O", 0.932, 0.287, 0.8203], ["Al", 0.8218, 0.0373, 0.5863], ["O", 0.3625, 0.9978, 0.7977], ["O", 0.1522, 0.4057, 0.7256], ["La", 0.4818, 0.7239, 0.5198], ["La", 0.4933, 0.4963, 0.928], ["Al", 0.8622, 0.5596, 0.773], ["O", 0.5204, 0.2917, 0.9502], ["O", 0.5771, 0.5134, 0.4954], ["O", 0.1768, 0.5851, 0.5528], ["O", 0.665, 0.7079, 0.5527], ["O", 0.3341, 0.628, 0.6696], ["O", 0.4444, 0.768, 0.8023], ["La", 0.0048, 0.246, 0.5133], ["La", 0.2928, 0.2079, 0.9198], ["O", 0.1478, 0.1296, 0.9749], ["La", 0.9894, 0.0972, 0.8418], ["O", 0.2502, 0.6992, 0.7457], ["O", 0.9196, 0.6164, 0.7212], ["O", 0.8069, 0.4595, 0.5501], ["O", 0.0678, 0.7185, 0.6381], ["Al", 0.8895, 0.7677, 0.7322], ["O", 0.9636, 0.471, 0.8886], ["O", 0.6273, 0.6363, 0.8799], ["O", 0.997, 0.5193, 0.799], ["O", 0.6495, 0.1313, 0.8817], ["O", 0.9816, 0.4546, 0.6519], ["O", 0.6017, 0.897, 0.8457], ["O", 0.3708, 0.8786, 0.4651], ["O", 0.8335, 0.7176, 0.7825], ["O", 0.0548, 0.5167, 0.4839], ["O", 0.6136, 0.2202, 0.8022], ["Al", 0.5333, 0.0167, 0.5897], ["O", 0.9102, 0.1455, 0.5645], ["O", 0.3706, 0.3749, 0.7728], ["O", 0.022, 0.8387, 0.7241], ["O", 0.7999, 0.5187, 0.8281], ["O", 0.5213, 0.0563, 0.4859], ["O", 0.8513, 0.045, 0.9039], ["O", 0.4001, 0.7336, 0.9541], ["O", 0.8094, 0.6488, 0.6159], ["Al", 0.9478, 0.4398, 0.9427], ["La", 0.6278, 0.5258, 0.5847], ["La", 0.737, 0.0331, 0.6905], ["Al", 0.4479, 0.5257, 0.6792], ["Al", 0.6555, 0.5146, 0.8473], ["La", 0.1775, 0.8811, 0.8945], ["O", 0.8338, 0.8999, 0.9804], ["O", 0.5555, 0.0386, 0.6436], ["Al", 0.706, 0.105, 0.7824], ["La", 0.183, 0.5056, 0.8937], ["O", 0.3274, 0.9765, 0.9511], ["O", 0.4241, 0.2144, 0.8633], ["La", 0.076, 0.9044, 0.6482], ["O", 0.1981, 0.3153, 0.868], ["O", 0.3788, 0.8738, 0.8792], ["O", 0.7897, 0.4426, 0.7453], ["O", 0.9552, 0.2843, 0.9509], ["O", 0.1706, 0.7484, 0.4836], ["Al", 0.4441, 0.8998, 0.8308], ["O", 0.0434, 0.1742, 0.6903], ["La", 0.9594, 0.2956, 0.7471], ["O", 0.0996, 0.1119, 0.7737], ["O", 0.2859, 0.1923, 0.7285], ["La", 0.7969, 0.5134, 0.6719]]}, "definitions": "The barrier for holes is the channel's valence edge less the insulator's, and that for electrons is the insulator's conduction edge less the channel's. By our own rule, the glass's valence edge passes over one filled level for every 20 anions, which in oxides usually puts it 0.2 to 0.7 eV under the highest, and with nitrogen can put it further. Its conduction edge passes over up to as many empty levels that are spread over fewer than ten atoms.", "run_times": ["r²SCAN and HSE06 on the channel's crystal in our DFT code (8 atoms): 46 s on 16 vCPUs (Intel Xeon).", "melt, quench and vibrations of the glass with PET-MAD, 6 runs (100 atoms): 806 to 864 s each on 4 vCPUs (Intel Xeon).", "r²SCAN relaxation of the glass in our DFT code, 6 runs (100 atoms): 93 to 363 s each on 16 vCPUs (AMD EPYC, Intel Xeon).", "levels of the glass in our DFT code, once with HSE06 and twice with dielectric-dependent PBE0, 6 runs (100 atoms): 216 to 385 s each on 16 vCPUs (AMD EPYC).", "melt and quench of the insulator on the channel with PET-MAD, 10 runs (225 atoms): 512 to 1,559 s each on 16 vCPUs (AMD EPYC, Intel Xeon).", "r²SCAN relaxation of the stack in our DFT code, 10 runs (225 atoms): 307 to 963 s each on 16 vCPUs (AMD EPYC, Intel Xeon)."]}